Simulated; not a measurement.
{"formula": "BaIrO3", "space_group": "C2/c", "property": "band gap", "method": {"name": "HSE06, without phonons or spin–orbit coupling", "program": "dft", "known_error": "In our one test on a magnet of a 4d or 5d metal HSE06's gap was about 2 eV wider than the measured one, and in 44 magnetic insulators of 3d metals it missed by 0.7 eV on average."}, "notes": ["The least direct gap is taken within one spin.", "HSE06's band edges were sought on its k-mesh, at points where the ground state's bands lie at or near their edges, and where its own levels pointed to a narrower gap. So a place that symmetry doesn't fix is usually taken from those bands, and is only rough.", "HSE06 with spin–orbit coupling isn't set up here for magnets.", "Spin–orbit coupling, which is left out, may change this gap.", "An atomic sphere holds only a third to three quarters of a 4d or 5d ion's spin.", "Coordinates of k are in the reciprocal axes of the conventional cell.", "The remaining notes are on the crystal's structure and ground state.", "The measured crystal that matches it was made under high pressure, and may be only metastable at normal pressure.", "A real form can lie above another if it is made at high pressure or temperature. DFT can also misrank two forms, as r²SCAN puts rutile above anatase, and hcp Co above bcc.", "Without a U, r²SCAN can turn an insulating oxide or halide with moments into a metal.", "The magnetic orders were compared without spin–orbit coupling, which is strong on Ir, and can change which is lowest.", "r²SCAN can give a metal moments that are too large, or that the real one lacks, and can choose the wrong order."], "caution": "Some of these results are doubtful; see the notes after them.", "structure": {"cell": {"a": 5.759, "b": 9.905, "c": 14.414, "beta": 91.91}, "sites": [["Ba", "4e", 0, 0.0038, 0.25], ["Ba", "8f", 0.0097, 0.3336, 0.5937], ["Ir", "4a", 0, 0, 0], ["Ir", "8f", 0.0102, 0.3349, 0.1546], ["O", "4e", 0, 0.4858, 0.25], ["O", "8f", 0.0459, 0.1548, 0.0874], ["O", "8f", 0.2021, 0.0892, 0.9079], ["O", "8f", 0.2196, 0.4097, 0.4429], ["O", "8f", 0.2765, 0.2367, 0.7425]], "relaxed_in": "r²SCAN", "starting_structure": "a measured one from the Crystallography Open Database"}, "values": {"band_gap_eV": 0.21, "gap_type": "indirect", "valence_top_at": "near k = (0.42, 0.14, −0.39)", "conduction_bottom_at": "near k = (0.48, 0, 0.33)", "least_direct_gap_eV": 0.28, "least_direct_gap_at": "near k = (0.47, 0.09, 0.43)", "band_gap_with_spin_orbit_eV": null, "sizes_of_the_largest_moments_within_atomic_spheres_μB": {"Ir": 0.73, "O": 0.17}}, "measured": ["Measured on BaIrO3 (9R, C2/m): optical gap 0.15 eV (single crystal, approximate, gap opening below the 180 K magnetic transition)."], "ground_state": {"method": "r²SCAN", "program": "dft", "energy_above_hull_meV_per_atom": 36, "band_gap_eV": 0.0, "band_gap_with_spin_orbit_eV": 0.0, "magnetic_order": "ferromagnetic"}, "notes_on_the_results": {"notes": ["At their nearest, the two edges' k-points lie 0.16 Å⁻¹ apart.", "Both edges belong to the minority spin.", "HSE06 can hold up moments and open a false gap in a compound of a 4d or 5d metal that is really a metal, as many ruthenates and molybdates are.", "The remaining notes are on the crystal's structure and ground state.", "The crystal lies 36 meV per atom above another structure of this formula, one from our own calculations in space group Pnma.", "Spin–orbit coupling takes the ground state's density of states at the Fermi level from 0.40 to 0.49 per eV per atom.", "Spin–orbit coupling takes the ground state's largest spin moment from 0.64 to 0.29 μB."]}, "run_times": {"this_property": ["HSE06 single point with band energies, 6 runs (30 atoms, 42 k-points, spin-polarised): from 2.8 h to 7.9 h (both of those: bands at 12 k-points) on 32 vCPUs (AMD EPYC), summing to 31 h.", "PBEsol+U single point, 6 runs (30 atoms, 9 k-points, spin-polarised): 26 to 63 s each on 4 vCPUs (Intel Xeon), summing to 3.7 min.", "PBEsol+U search for the lowest filling of the orbitals (30 atoms, 9 k-points, spin-polarised, light settings): 2.2 min on 4 vCPUs (Intel Xeon).", "Together these used 986 vCPU-hours."]}}